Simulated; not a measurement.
{"formula": "Pt3GaB", "space_group": "R32", "property": "optical response and colour of a metal", "method": {"name": "r²SCAN", "program": "dft", "known_error": "In our tests on 21 metals, its reflectance near 633 nm missed the measured one by 4 percentage points in the median, but by 19 to 28 in copper, TiN and AuAl₂, and in an earlier test by 38 in VN."}, "notes": ["The spectrum is that of independent particles, without local fields or spin–orbit coupling. The free electrons' damping isn't calculated, but taken as 0.1 eV. The transitions between bands are smeared by 0.1 eV, and their lifetimes, which would smooth peaks and dips, are left out.", "A reflectance is a flat surface's at normal incidence, and the colour is that of its mirror reflection in daylight. They and ε are means over polarisations. The film is free-standing and has that mean ε, and the sunlight is AM1.5G. The sphere is far smaller than the wavelength, and a value for a range is a mean over photon energy.", "The lowest plasmon is taken as the first energy at which ε₁ rises through zero with an ε₂ under 2, or under 5 if that zero is sharp. The strongest peak of energy loss can lie far higher. Over 8 eV ε₁ often grazes zero, so the plasmon can be many eV wide, and another zero could have counted. Its energy hasn't been tested against measurement."], "values": {"unscreened_plasma_energy_of_free_electrons_eV": 3.28, "least_unscreened_plasma_energy_over_polarisations_eV": 2.85, "polarisation_of_plasmon_and_onset": "along c", "lowest_plasmon_eV": 16.08, "interband_onset_eV": null, "reflectance_percent": {"450 nm": 52, "550 nm": 60, "633 nm": 61, "650 nm": 61}, "permittivity_at_633_nm": {"ε1": -4.6, "ε2": 23}, "interband_ε2": {"0.5 eV": 102, "0.75 eV": 73, "1 eV": 42, "1.25 eV": 36, "1.5 eV": 30, "2 eV": 23, "3 eV": 12, "5 eV": 7.8}, "plasmonic_quality_−ε1/ε2_at_633_nm": 0.2, "colour_CIELAB": {"L*": 81, "a*": -1, "b*": 7, "C*": 7}, "sunlight_absorbed_by_an_opaque_piece_percent": 38, "daylight_through_a_10_nm_film_percent": 22, "width_of_hyperbolic_range_eV": 0.0, "absorption_of_a_small_sphere_in_water_um2_per_um3": {"400 to 700 nm": 17, "700 to 1350 nm": 4.3}, "mean_interband_ε2_from_800_to_2500_nm": 54}, "structure": {"cell": {"a": 5.584, "c": 16.287}, "sites": [["Pt", "18f", 0.0025, 0.44, 0.0861], ["Ga", "6c", 0, 0, 0.1123], ["B", "6c", 0, 0, 0.3324]], "relaxed_in": "r²SCAN", "starting_structure": "a calculated one from the Alexandria database"}, "ground_state": {"method": "r²SCAN", "program": "dft", "energy_above_hull_meV_per_atom": 10, "magnetic_order": "none"}, "notes_on_the_results": {"notes": ["The free electrons' plasma energy is 3.28 eV (2.8 across c and 4.0 along c). The plasmon is given for light polarised along c, where the crystal conducts best. That polarisation's ε₁ first rises through zero at 3.40 eV, but with an ε₂ of 7.4 that is too damped to count as a plasmon. The lowest zero that is sharp, or has little loss, is the plasmon at 16.08 eV.", "For light polarised along c, the ε₂ of the transitions between bands is already over 1 at 0.3 eV, the lowest energy that is looked at, so no onset is given. A clear window, in which it stays under 1 just above the plasmon, is looked for only where the plasmon lies under 5 eV.", "At 633 nm, depending on the polarisation, it reflects 59% across c and 64% along c, a contrast of 5 points.", "The absorption of a small sphere of it in water has no strong, clear peak between 0.5 and 5 eV, but rises to 58 μm² per μm³ by 5 eV. The sphere's plasmon needs ε₁ near −3.5 and a small ε₂.", "From 3.40 eV to 6.99 eV, ε₁ is negative for one polarisation and positive for another, and that is the widest of several such stretches. But to count as hyperbolic it has to be larger in size than ε₂ in both, and no such range is 0.05 eV wide. Within that stretch it comes nearest at 4.95 eV, where ε is −1.4 + 8.3i across c and 1.2 + 7.0i along c."]}, "run_times": {"this_property": ["r²SCAN single point with independent-particle optics (10 atoms, 448 k-points, 147 bands, k·p interpolation between the k-points): 2.1 min on 4 vCPUs (AMD EPYC)."]}}